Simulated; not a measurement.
{"material": "amorphous Ta₅₄Hf₄₆ oxide", "family": "optical oxide films and glasses", "design": {"base": "Ta", "second": "Hf", "second_percent": 46, "third": null, "third_percent": 0, "fourth": null, "fourth_percent": 0}, "nominal_atomic_percent": {"Hf": 14.07, "O": 69.42, "Ta": 16.51}, "method": "One cell of this glass, which learned potentials quenched from the melt and DFT then relaxed. One cell's values scatter about the glass's. Springs kept the hot anions from pairing. So fast a quench leaves more disorder than a real glass has, and the composition may really crystallise or unmix. VASP then calculated the cells in r²SCAN+rVV10 at one k-point, without spin. A cell counts as relaxed if no force is over 0.15 eV/Å. A learned potential proposes how the ions follow a strain or a field, and directions in which it slides are pinned. That can leave one cell's modulus a fifth too high. The moduli are Voigt's averages, an upper bound. Neighbours are counted within 1.32 times the cation's usual distance to its three nearest anions, and their means are over the cations. The mean bond length averages each kind of bond's median. The formation energy is from the elements' crystals and molecules, whose runs had their own cutoff and k-meshes, with no correction. The electrons' responses are plain r²SCAN's. The spectrum is of independent electrons on a finer mesh, with the empty bands raised by HSE06's shift. Tauc's line is fitted where α is 30,000 to 200,000 per cm, and no gap is given where it ends well below the cells' lowest transitions. The index is at 633 nm, from ε∞ in a finite field, with that spectrum's dispersion.", "check_against_measurements": {"summary": "Against measurements on dense films and bulk glasses of oxides and oxynitrides, this method's mean error, and its root-mean-square error in a change, were: density 1% low and 5% (45 cases); Young's modulus 18% low and 21% (29 cases); index 1% high and 3% (34 cases); dielectric constant κ 3% low and 37% (76 cases); Tauc gap 13% low and 23% (31 cases, and 1 with no value). Over amorphous materials of all sorts, they were 1% high and 2% for 50 bond lengths, and 1% high and 13% for 53 coordination numbers. No formation energy or thermal conductivity was compared.", "properties": {"density": {"bar": "met", "least_change_taken_as_resolved": "12%"}, "Young's modulus": {"bar": "missed, with an error in a change of 21% (23% among films), against a bar of 11% and 64% for predicting no change", "least_change_taken_as_resolved": "26%"}, "refractive index": {"bar": "missed, with an error in a change of 4.1% among films, against a bar of 3.5% and 19% for predicting no change", "least_change_taken_as_resolved": "7%"}, "dielectric constant κ": {"bar": "missed, with an error in a change of 37% (45% among films), against a bar of 15% and 90% for predicting no change", "least_change_taken_as_resolved": "57%"}, "Tauc gap": {"bar": "missed, with an error in a change of 23%, against a bar of 9% and 39% for predicting no change", "least_change_taken_as_resolved": "26%"}, "mean bond length": {"bar": "missed, with an error in a change of 2.7% among films, against a bar of 2% and 22% for predicting no change", "least_change_taken_as_resolved": "4%"}, "mean coordination number": {"bar": "missed, with an error in a change of 13% (15% among films), against a bar of 10% and 69% for predicting no change", "least_change_taken_as_resolved": "17%"}}}, "atoms_in_the_cell": {"Hf": 13, "O": 71, "Ta": 18}, "density_g_per_cm3": 8.558, "youngs_modulus_gpa": 112.352, "mean_coordination": 6.065, "mean_bond_length_angstrom": 2.029, "formation_energy_ev_per_atom": -3.302, "bulk_modulus_gpa": 102.483, "shear_modulus_gpa": 42.645, "failures": [], "structure_from_the_learned_potential": {"cubic_cell_side_angstrom": 10.979, "positions_angstrom": {"Hf": [[0.322, 4.982, 3.712], [10.777, 6.339, 0.598], [2.33, 7.16, 8.949], [5.17, 8.107, 0.012], [5.227, 1.929, 7.983], [1.504, 10.002, 5.028], [6.601, 2.754, 5.092], [6.299, 7.837, 3.364], [5.11, 10.844, 4.757], [2.244, 10.247, 9.781], [0.12, 5.176, 7.151], [10.145, 8.616, 3.031], [7.876, 7.35, 9.029]], "O": [[3.845, 5.455, 6.112], [6.761, 6.265, 2.256], [4.645, 6.97, 4.078], [1.701, 6.475, 10.819], [6.353, 9.964, 3.367], [0.671, 7.188, 7.493], [6.637, 3.668, 3.322], [4.419, 6.294, 0.682], [1.815, 5.183, 8.373], [3.408, 8.433, 10.249], [0.762, 3.118, 7.472], [0.297, 3.037, 4.043], [9.122, 4.918, 1.102], [0.973, 8.684, 9.471], [3.979, 4.076, 2.173], [6.853, 1.163, 1.557], [5.426, 9.102, 5.964], [7.36, 2.281, 7.283], [6.024, 8.501, 8.965], [6.494, 1.831, 9.726], [0.922, 2.396, 10.542], [0.358, 10.803, 10.488], [10.47, 6.646, 2.779], [3.233, 9.063, 7.933], [8.637, 2.413, 4.645], [6.786, 10.774, 8.05], [2.698, 10.368, 0.8], [10.832, 0.485, 4.983], [9.26, 10.828, 2.966], [8.74, 9.607, 6.283], [3.38, 10.167, 3.888], [2.309, 5.435, 3.32], [10.842, 4.763, 10.096], [10.798, 8.468, 1.073], [1.02, 9.644, 3.086], [4.447, 0.053, 9.439], [9.165, 4.29, 7.574], [6.777, 4.709, 5.786], [1.234, 5.456, 5.503], [9.274, 9.083, 8.665], [9.742, 5.237, 5.194], [5.984, 3.953, 8.608], [4.691, 8.609, 1.968], [9.518, 7.271, 10.295], [9.026, 2.722, 10.127], [9.209, 6.872, 7.308], [6.925, 7.102, 10.834], [2.824, 4.242, 10.791], [4.243, 6.241, 8.544], [9.788, 1.012, 7.463], [2.359, 8.125, 5.28], [7.651, 7.287, 4.781], [5.127, 1.724, 3.855], [1.735, 0.817, 8.525], [10.657, 8.472, 5.051], [0.671, 4.596, 1.593], [5.02, 3.139, 6.401], [2.338, 7.447, 2.031], [4.63, 0.387, 6.753], [8.753, 10.215, 0.303], [6.763, 6.444, 7.455], [10.005, 2.209, 1.856], [7.86, 5.234, 9.674], [6.207, 9.915, 0.43], [4.408, 1.635, 0.915], [6.968, 0.657, 5.38], [3.539, 2.736, 8.693], [0.606, 10.004, 6.992], [6.317, 3.832, 0.707], [8.173, 8.55, 2.393], [2.121, 0.791, 5.815]], "Ta": [[8.161, 5.962, 5.916], [1.989, 3.487, 9.335], [5.617, 0.695, 10.882], [7.34, 5.365, 0.73], [0.74, 1.218, 7.034], [10.233, 9.353, 10.42], [10.459, 3.291, 0.335], [5.017, 9.617, 7.705], [10.017, 1.674, 3.737], [2.843, 9.218, 2.22], [5.36, 2.885, 2.195], [2.874, 5.535, 1.289], [7.725, 10.446, 1.907], [8.117, 0.28, 6.873], [5.257, 5.203, 7.375], [7.984, 3.502, 8.776], [3.009, 6.464, 4.809], [10.349, 8.608, 6.96]]}}, "structure_relaxed_by_dft": {"cubic_cell_side_angstrom": 10.921, "positions_angstrom": {"Hf": [[0.298, 4.923, 3.696], [10.734, 6.317, 0.598], [2.328, 7.116, 8.899], [5.142, 8.044, 0.002], [5.211, 1.905, 7.943], [1.507, 9.924, 5.007], [6.565, 2.758, 5.056], [6.254, 7.81, 3.393], [5.046, 10.816, 4.722], [2.231, 10.22, 9.71], [0.117, 5.165, 7.154], [10.075, 8.563, 3.031], [7.84, 7.307, 8.981]], "O": [[3.765, 5.417, 6.12], [6.737, 6.24, 2.283], [4.633, 6.874, 4.058], [1.696, 6.45, 10.76], [6.295, 9.929, 3.345], [0.688, 7.16, 7.471], [6.695, 3.612, 3.265], [4.424, 6.241, 0.661], [1.819, 5.149, 8.337], [3.376, 8.413, 10.211], [0.754, 3.122, 7.415], [0.341, 2.972, 4.048], [9.081, 4.902, 1.095], [0.962, 8.65, 9.425], [3.998, 4.068, 2.17], [6.79, 1.17, 1.551], [5.392, 9.028, 5.891], [7.314, 2.288, 7.226], [6.011, 8.462, 8.905], [6.48, 1.822, 9.677], [0.931, 2.357, 10.55], [0.365, 10.78, 10.425], [10.422, 6.606, 2.767], [3.197, 9.024, 7.884], [8.622, 2.378, 4.722], [6.726, 10.755, 7.985], [2.694, 10.352, 0.784], [10.779, 0.455, 5.0], [9.215, 10.755, 2.972], [8.694, 9.568, 6.237], [3.355, 10.084, 3.846], [2.285, 5.325, 3.308], [10.801, 4.701, 10.005], [10.725, 8.435, 1.077], [1.005, 9.575, 3.067], [4.407, 0.066, 9.354], [9.093, 4.281, 7.515], [6.678, 4.728, 5.697], [1.183, 5.457, 5.474], [9.198, 9.054, 8.611], [9.656, 5.162, 5.116], [5.963, 3.929, 8.572], [4.663, 8.541, 1.96], [9.505, 7.236, 10.214], [8.979, 2.673, 10.083], [9.191, 6.826, 7.274], [6.932, 7.098, 10.797], [2.791, 4.2, 10.74], [4.246, 6.231, 8.53], [9.744, 1.033, 7.431], [2.36, 8.07, 5.266], [7.666, 7.29, 4.766], [5.07, 1.746, 3.839], [1.746, 0.902, 8.49], [10.614, 8.442, 5.04], [0.661, 4.554, 1.574], [4.983, 3.13, 6.368], [2.322, 7.358, 2.059], [4.585, 0.376, 6.699], [8.695, 10.194, 0.283], [6.738, 6.397, 7.418], [9.888, 2.214, 1.884], [7.83, 5.215, 9.633], [6.156, 9.856, 0.438], [4.357, 1.656, 0.884], [6.901, 0.662, 5.328], [3.558, 2.77, 8.642], [0.636, 9.966, 6.994], [6.275, 3.81, 0.663], [8.111, 8.506, 2.356], [2.142, 0.786, 5.755]], "Ta": [[8.12, 5.918, 5.881], [1.956, 3.426, 9.277], [5.566, 0.686, 10.813], [7.295, 5.353, 0.745], [0.744, 1.225, 6.962], [10.184, 9.321, 10.36], [10.401, 3.265, 0.354], [4.991, 9.553, 7.638], [9.966, 1.646, 3.745], [2.822, 9.154, 2.179], [5.367, 2.853, 2.157], [2.87, 5.471, 1.291], [7.673, 10.387, 1.892], [8.077, 0.311, 6.806], [5.22, 5.157, 7.334], [7.937, 3.477, 8.749], [2.973, 6.397, 4.773], [10.298, 8.577, 6.946]]}}, "run_times": ["melt and quench on the learned potential PET-MAD-S 1.6, 5 runs (98 to 102 atoms): 3,656 to 4,637 s each on 4 vCPUs (Intel Xeon).", "r²SCAN+rVV10 relaxation in VASP, 6 runs (98 to 102 atoms): 381 to 978 s each on 16 vCPUs (AMD EPYC, Intel Xeon).", "r²SCAN response to a field in VASP, 4 runs (98 atoms): 1,253 to 2,201 s each on 16 vCPUs (AMD EPYC, Intel Xeon).", "r²SCAN+rVV10 force constants in VASP, 4 runs (98 atoms): 542 to 942 s each on 16 vCPUs (AMD EPYC, Intel Xeon).", "r²SCAN+rVV10 elastic constants in VASP, 6 runs (98 to 102 atoms): 823 to 1,348 s each on 16 vCPUs (AMD EPYC, Intel Xeon).", "HSE06 levels in VASP, 4 runs (98 atoms): 168 to 307 s each on 16 vCPUs (AMD EPYC, Intel Xeon).", "r²SCAN optical spectrum in VASP, 4 runs (98 atoms): 431 to 757 s each on 16 vCPUs (AMD EPYC, Intel Xeon).", "melt and quench on the learned potential PET-MAD-S 1.6 (with VASP's single points, to correct its pressure) (98 atoms): 11,894 s on 4 vCPUs (AMD EPYC)."]}